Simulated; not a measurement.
{"formula": "TlBiHg2Br4", "space_group": "Cm", "property": "orbital make-up of the electronic states", "method": {"name": "r²SCAN+rVV10, with Löwdin's projections of the states", "program": "our DFT code", "known_error": "In our tests on 61 crystals, our DFT code and VASP agreed within 0.05 eV on a centre and 1 point on a share nine times in ten, but another choice of orbitals often changes a share by 10 to 60% of itself, and typically moves a centre by 0.1 eV, or by 0.3 for an early metal's d and 0.7 for a metal's p."}, "notes": ["Our DFT code projects the states on free atoms' orbitals, made orthogonal by Löwdin's method, and our own script averages over energy, so counts and shares are approximate.", "A shell's centre is the mean energy of the middle 80% of its filled states, over all its element's atoms, and its marks are the means around their 10% and 90% points. Its count includes its share of the bonds, so a formally empty shell has one too.", "Energies are from the valence-band top, and states are counted down to −17 eV. A shell may have gaps between its marks, so its centre is a mean and needn't be a level. Weight in a distant band can pull a mark far out, and the centre too.", "The shares of the highest filled and the lowest empty state are means over any states that are degenerate with them. Those within 0.3 eV can differ, since a flatter band nearby can outweigh that state.", "The remaining notes are on the crystal's structure and ground state.", "Without spin–orbit coupling, the gap in r²SCAN+rVV10 of a compound of Pb, Bi or Po can be far wider than the real one, as it is in PbTe and Bi₂Te₃.", "With spin–orbit coupling a gap in r²SCAN+rVV10 is usually too narrow, so it needn't be nearer the real one than the gap without."], "caution": "Some of these results are doubtful; see the notes after them.", "structure": {"cell": {"a": 12.622, "b": 5.67, "c": 7.676, "beta": 105.41}, "sites": [["Tl", "2a", 0, 0, 0], ["Bi", "2a", 0.3931, 0, 0.3864], ["Hg", "2a", 0.2052, 0, 0.5674], ["Hg", "2a", 0.7611, 0, 0.7275], ["Br", "2a", 0.2621, 0, 0.0276], ["Br", "2a", 0.5067, 0, 0.7598], ["Br", "2a", 0.5824, 0, 0.2655], ["Br", "2a", 0.9172, 0, 0.3993]], "relaxed_in": "r²SCAN+rVV10", "starting_structure": "a calculated one from the Alexandria database"}, "values": {"filled_shells": {"Tl 6s": {"electrons_per_atom": 2.0, "centre_eV": -4.64, "lower_mark_eV": -5.9, "upper_mark_eV": -1.6}, "Tl 6p": {"electrons_per_atom": 0.9, "centre_eV": null, "lower_mark_eV": null, "upper_mark_eV": -1.2}, "Bi 6s": {"electrons_per_atom": 2.0, "centre_eV": -11.0, "lower_mark_eV": -14.2, "upper_mark_eV": -4.6}, "Bi 6p": {"electrons_per_atom": 2.2, "centre_eV": null, "lower_mark_eV": null, "upper_mark_eV": -2.6}, "Hg 5d": {"electrons_per_atom": 10.0, "centre_eV": -5.8, "lower_mark_eV": -6.4, "upper_mark_eV": -5.2}, "Br 4p": {"electrons_per_atom": 5.4, "centre_eV": -2.84, "lower_mark_eV": -4.9, "upper_mark_eV": -1.7}}, "shares_within_0.3_eV_of_the_valence_band_top_percent": {"Br 4p": 20, "Tl 6p": 7, "Bi 6p": 5, "Tl 6s": 4, "Hg 5d": 1, "Bi 6s": 1, "the rest": 61}, "shares_within_0.3_eV_of_the_conduction_band_bottom_percent": {"Bi 6p": 70, "Br 4p": 15, "Tl 6p": 2, "the rest": 12}, "shares_of_the_highest_filled_state_percent": {"Br 4p": 19, "Bi 6p": 5, "Tl 6s": 4, "Tl 6p": 4, "Hg 5d": 2, "Bi 6s": 1, "the rest": 65}, "shares_of_the_lowest_empty_state_percent": {"Bi 6p": 73, "Br 4p": 12, "Tl 6p": 3, "the rest": 12}}, "ground_state": {"method": "r²SCAN+rVV10", "program": "our DFT code", "energy_above_hull_meV_per_atom": 97, "magnetic_order": "none"}, "notes_on_the_results": {"notes": ["Part of Tl 6p lies far down, among the s bands, which pull its lower mark down to −15.2 eV, and can pull its centre too, which comes out at −4.37 eV, so neither is given as a value.", "Part of Bi 6p lies far down, among the s bands, which pull its lower mark down to −12.7 eV, and can pull its centre too, which comes out at −5.11 eV, so neither is given as a value.", "The rest of the states lies in shells that aren't named, such as most elements' outer s, or in no orbital, as between the atoms. At the valence-band top it is so large that the named shells are a poor description. Most metals' empty p shells aren't projected on, so their neighbours' counts and shares take in part of that weight.", "These states are calculated without spin–orbit coupling, which would split Bi 6p, Br 4p, Hg 5d and Tl 6p, and could mix or swap the make-up of the band edges.", "The remaining notes are on the crystal's structure and ground state.", "The crystal's relaxation moved far from the starting structure."]}, "run_times": {"this_property": ["Our DFT code, r²SCAN+rVV10 single point with density of states (8 atoms, 144 k-points, 968-point k-mesh for the density of states): 70 s on 16 vCPUs (Intel Xeon)."]}}